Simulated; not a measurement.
{"property": "hyperfine couplings of a paramagnetic defect, as ESR and ENDOR would see them", "host": "4H-SiC", "formula": "SiC", "defect": "Al on a site of Si next to an interstitial C", "symbol": "Al_Si–C_i", "charge": 0, "spin_S": "1/2", "lies_on": "the quasi-cubic site of Si", "method": "Every coupling is calculated by DFT, and not measured, in the plane-wave PAW program VASP 6.6.1 (a patched build), with the tensors as in Szász, Hornos, Marsman and Gali (Phys. Rev. B 88, 075202). Each is under its method's name: the screened hybrid HSE06; DD-PBE0, an unscreened hybrid with a share of 1/ε∞ = 0.151 of exact exchange (with ε∞ from r²SCAN in our DFT code); the meta-GGA r²SCAN; or the GGA PBEsol. With less exact exchange a trapped carrier tends to spread further. The cell has 160 sites, on r²SCAN's lattice from our DFT code, with the Γ point alone, a cutoff of 400 eV and the PAW files Al_GW, C and Si_GW. The starting structure and the spin came from an earlier search over sites, shapes and spins, in r²SCAN and HSE06 in our DFT code. HSE06 relaxed it at that spin, aiming at forces under 0.05 eV/Å. Each method was then made self-consistent at that one structure and spin, from HSE06's orbitals. To show the one k-point's error, which is probably smaller in the hybrids, PBEsol was also run on a 2×2×2 Monkhorst–Pack mesh. The contact term includes VASP's perturbative term for the core's polarisation at C, which VASP finds with a GGA's potential in every method. It leaves out the frozen core's polarisation at Al and Si. The calculation is scalar-relativistic, with no spin–orbit coupling, and so has no g shift and no orbital term. It has no vibrations either. Nuclear spins, moments and abundances are from EasySpin's table, after Stone (IAEA INDC(NDS)-0658 and 0650).", "lab_check": "For nuclei other than transition-metal guests' own, the method passed its check against 73 measured couplings of 45 centres: HSE06's median error in a coupling's size was 7%, with 65 within 30%. DD-PBE0's was 7%, r²SCAN's 10% and PBEsol's 19%. HSE06's median error in 16 measured quadrupole couplings' sizes was 8%, and 58 of 71 centres had the point group of their source's model. Signs weren't checked, and many of the measured values were read from abstracts or from others' tables. Another 8 measured centres have no finished calculation.", "known_error": "In tests in HSE06 on a few centres, the largest coupling of the atom with the most spin changed by up to 7% in a cell twice as large (5 centres, in SiC, AlN, Si₃N₄ and HfO₂), by up to 3% with a higher cutoff and finer grids (9 centres), and by under 1% when relaxed further (10). In the first two of those tests, weaker couplings changed by up to 11% and 6%. All of those were at the Γ point. For five more centres in smaller cells of InGaZnO₄, In₂O₃ and ZnO, three of them at a mean-value point, the higher cutoff and finer grids changed none by over 4%. In narrower gaps the spin reaches further, and the errors are larger: for Se⁺ in Si, in PBEsol, 512 sites on a mesh changed the nearest Si's coupling by about 20%, and a weaker one by over a factor of two. Each PAW file was tested on a few small radicals or free ions, against all-electron X2C in PySCF in the same functional, with the coupling's operator by our own code. Each isotope below has VASP's error in a for the worst test with s-like spin, and for the worst with pure p or d spin, whose a comes from polarisation alone, where there was such a test. Those errors are percentages of the all-electron HSE06 value, and a positive one lies on the side away from zero. With p or d spin, much of r²SCAN's and PBEsol's difference from HSE06 in a is this error in the core's treatment, so b and the atoms' spins compare the functionals more fairly. The field gradients weren't tested in that way. Quadrupole couplings of B, Zn, Ga, Ge and In may be somewhat off. Searching 61 defects again, with three times the random moves, found a lower state at 7 of their 183 stable charges (4%).", "definitions": "Couplings are for H = S·A·I, with the state's whole spin S, and include the sign of the isotope's magnetic moment. The isotropic part a is the contact term. The axial part b is half of the dipolar principal value of largest size, so an axial tensor has a + 2b along its axis and a − b across it. At g = 2, 28.0 MHz splits a line by 1 mT. Vzz is the electric field gradient's principal value of largest size, and η is |Vxx − Vyy|/|Vzz|. In the methods other than HSE06, b and Vzz are from the principal values whose axes lie nearest to HSE06's. An atom's spin is the net spin, in electrons, of all the space that is nearer to it than to any other atom, so a vacancy's is shared among its neighbours. The parts by angular momentum are those within its PAW sphere, which misses much of a diffuse orbital and can take in some of a neighbour's. Places are in Å from the defect's middle. They and the axes are in the Cartesian frame of the primitive cell below. A small v is a vacancy.", "notes": ["The quadrupole coupling of Al may be somewhat too small, through its PAW file."], "structure_in_HSE06": {"in_words": "One Al lies on a 4-fold site of Si, with 5 C at 1.94 to 2.17 Å. One C lies 0.67 Å from a 4-fold site of C, with 1 C at 1.28 Å, 2 Si at 1.80 to 1.98 Å and 1 Al at 2.17 Å. Those two atoms are 2.17 Å apart. Of the host's other atoms, these have drawn apart: Si–C from 1.88 to 2.82 Å.", "atoms_as_element_x_y_z_spin": ["C -0.23 0.87 -0.28 0.29", "Al 1.10 -0.63 0.56 0.00", "C -0.87 -0.24 -0.28 0.29", "Si -0.51 2.42 0.59 0.05", "C 0.92 -2.43 -0.14 0.01", "C 2.57 0.42 -0.14 0.01", "C 0.92 -0.53 2.49 0.00", "Si -0.56 0.33 -2.16 0.04", "C 1.02 3.17 -0.10 0.00"]}, "spin_on_all_atoms_by_element": {"HSE06": {"Al": 0.0, "C": 0.77, "Si": 0.23}, "DD-PBE0": {"Al": 0.0, "C": 0.76, "Si": 0.24}, "r²SCAN": {"Al": 0.0, "C": 0.77, "Si": 0.23}, "PBEsol": {"Al": 0.0, "C": 0.74, "Si": 0.26}, "PBEsol on the mesh": {"Al": 0.0, "C": 0.75, "Si": 0.25}}, "isotopes": {"¹³C": {"I": "1/2", "γ/2π_MHz/T": 10.708, "natural_abundance_percent": 1.07, "tests_on_radicals": {"with s-like spin": {"all_electron_a_in_HSE06_MHz": 288, "VASP's_error_percent": {"HSE06": 1, "r²SCAN": 9, "PBEsol": 5}}, "with pure p spin": {"all_electron_a_in_HSE06_MHz": 83.2, "VASP's_error_percent": {"HSE06": 5, "r²SCAN": 40, "PBEsol": 19}}, "VASP's_error_in_b_in_HSE06_percent": 3}}, "²⁷Al": {"I": "5/2", "γ/2π_MHz/T": 11.103, "Q_barn": 0.1466, "natural_abundance_percent": 100.0, "tests_on_radicals": {"with s-like spin": {"all_electron_a_in_HSE06_MHz": 640, "VASP's_error_percent": {"HSE06": -1, "r²SCAN": -5, "PBEsol": 0}}, "with pure p spin": {"all_electron_a_in_HSE06_MHz": -118, "VASP's_error_percent": {"HSE06": 4, "r²SCAN": 11, "PBEsol": -4}}, "VASP's_error_in_b_in_HSE06_percent": 0}}, "²⁹Si": {"I": "1/2", "γ/2π_MHz/T": -8.465, "natural_abundance_percent": 4.6832, "tests_on_radicals": {"with s-like spin": {"all_electron_a_in_HSE06_MHz": -416, "VASP's_error_percent": {"HSE06": 1, "r²SCAN": -5, "PBEsol": 2}}, "with pure p spin": {"all_electron_a_in_HSE06_MHz": -145, "VASP's_error_percent": {"HSE06": 3, "r²SCAN": -15, "PBEsol": 8}}, "VASP's_error_in_b_in_HSE06_percent": -1}}}, "about_the_shells": "No symmetry was imposed on the runs. The approximate point group has those of the crystal's operations that keep the nearby atoms within 0.07 Å (0.2 Å in a flexible network, if its bonds match), and the main spins and their couplings within 15%, in HSE06 or on a mesh if one was run. Spins and tensors are averaged over it, since the supercell and its k-point often have less symmetry than the defect. Where they split like nuclei by more than that, the group found is too low. A shell is the nuclei of one element that lie about as far from the defect's middle and whose principal values match within about 5% of the largest, by symmetry or by chance. Its values are their mean, and its place, neighbours and axis are those of one of them. Only the defect's own atoms, those with the most spin and the most strongly coupled are given, and none that lies nearly as close to the defect's image in the next cell. The values are for one frozen structure, whose spin can be gathered on fewer atoms than ESR finds. A real centre that hops or tunnels between like distortions shows their average, and one on another of the host's sites may differ.", "approximate_point_group": "Cs", "shells": [{"nucleus": "¹³C", "count": 2, "role": "the defect's own and the one with the most spin in HSE06", "place_Å": "-0.23 0.87 -0.28", "neighbours": "1 C at 1.28 Å, 2 Si at 1.80 to 1.98 Å and 1 Al at 2.17 Å", "spin_on_each_atom": {"HSE06": 0.29, "DD-PBE0": 0.282, "r²SCAN": 0.283, "PBEsol": 0.26, "PBEsol on the mesh": 0.261}, "spin_in_its_sphere_in_HSE06": {"s": 0.017, "p": 0.143}, "isotropic_a_MHz": {"HSE06": 89.6, "DD-PBE0": 85.2, "r²SCAN": 100, "PBEsol": 78.2, "PBEsol on the mesh": 76.2}, "core's_part_of_a_in_HSE06_MHz": -29.0, "axial_b_MHz": {"HSE06": 28.7, "DD-PBE0": 27.7, "r²SCAN": 28.7, "PBEsol": 24.7, "PBEsol on the mesh": 24.8}, "principal_values_in_HSE06_MHz": [147, 61.3, 60.5], "axis_of_b_in_HSE06": "-0.55 0.18 0.81"}, {"nucleus": "²⁷Al", "count": 1, "role": "the defect's own", "place_Å": "1.10 -0.63 0.56", "from_the_nearest_atom_with_the_most_spin_Å": 2.17, "neighbours": "5 C at 1.94 to 2.17 Å", "spin_on_each_atom": {"HSE06": -0.001, "DD-PBE0": 0.0, "r²SCAN": -0.001, "PBEsol": 0.001, "PBEsol on the mesh": 0.001}, "spin_in_its_sphere_in_HSE06": {"s": -0.001, "p": -0.002, "d": 0.001}, "isotropic_a_MHz": {"HSE06": -6.2, "DD-PBE0": -5.78, "r²SCAN": -5.36, "PBEsol": -4.57, "PBEsol on the mesh": -4.29}, "axial_b_MHz": {"HSE06": -0.31, "DD-PBE0": -0.33, "r²SCAN": -0.26, "PBEsol": -0.38, "PBEsol on the mesh": -0.41}, "principal_values_in_HSE06_MHz": [-6.83, -6.03, -5.73], "axis_of_b_in_HSE06": "0.70 -0.40 -0.59", "quadrupole_coupling_eQVzz/h_MHz": {"HSE06": 18.4, "DD-PBE0": 18.2, "r²SCAN": 17.8, "PBEsol": 17.8, "PBEsol on the mesh": 17.7}, "η_in_HSE06": 0.18}, {"nucleus": "²⁹Si", "count": 2, "place_Å": "-0.51 2.42 0.59", "from_the_nearest_atom_with_the_most_spin_Å": 1.8, "neighbours": "4 C at 1.80 to 1.86 Å", "spin_on_each_atom": {"HSE06": 0.053, "DD-PBE0": 0.052, "r²SCAN": 0.054, "PBEsol": 0.05, "PBEsol on the mesh": 0.049}, "spin_in_its_sphere_in_HSE06": {"s": 0.01, "p": 0.032, "d": 0.005}, "isotropic_a_MHz": {"HSE06": -87.4, "DD-PBE0": -86.3, "r²SCAN": -92.5, "PBEsol": -84.0, "PBEsol on the mesh": -80.1}, "axial_b_MHz": {"HSE06": -11.7, "DD-PBE0": -11.5, "r²SCAN": -11.6, "PBEsol": -10.5, "PBEsol on the mesh": -10.2}, "principal_values_in_HSE06_MHz": [-111, -76.0, -75.3], "axis_of_b_in_HSE06": "-0.09 0.93 0.36"}, {"nucleus": "¹³C", "count": 2, "place_Å": "-0.60 2.14 -2.66", "from_the_nearest_atom_with_the_most_spin_Å": 2.72, "neighbours": "4 Si at 1.88 to 1.91 Å", "spin_on_each_atom": {"HSE06": 0.042, "DD-PBE0": 0.042, "r²SCAN": 0.043, "PBEsol": 0.043, "PBEsol on the mesh": 0.045}, "spin_in_its_sphere_in_HSE06": {"s": 0.006, "p": 0.021}, "isotropic_a_MHz": {"HSE06": 44.0, "DD-PBE0": 44.3, "r²SCAN": 47.3, "PBEsol": 46.0, "PBEsol on the mesh": 47.3}, "core's_part_of_a_in_HSE06_MHz": -3.34, "axial_b_MHz": {"HSE06": 4.02, "DD-PBE0": 4.02, "r²SCAN": 4.11, "PBEsol": 3.92, "PBEsol on the mesh": 4.14}, "principal_values_in_HSE06_MHz": [52.0, 40.1, 39.8], "axis_of_b_in_HSE06": "-0.20 0.73 -0.65"}, {"nucleus": "²⁹Si", "count": 1, "place_Å": "-0.56 0.33 -2.16", "from_the_nearest_atom_with_the_most_spin_Å": 1.98, "neighbours": "5 C at 1.84 to 1.98 Å", "spin_on_each_atom": {"HSE06": 0.045, "DD-PBE0": 0.047, "r²SCAN": 0.043, "PBEsol": 0.051, "PBEsol on the mesh": 0.052}, "spin_in_its_sphere_in_HSE06": {"s": -0.003, "p": -0.006, "d": 0.03}, "isotropic_a_MHz": {"HSE06": 31.1, "DD-PBE0": 25.9, "r²SCAN": 28.1, "PBEsol": 12.0, "PBEsol on the mesh": 13.4}, "axial_b_MHz": {"HSE06": 1.77, "DD-PBE0": 1.63, "r²SCAN": 2.01, "PBEsol": 1.49, "PBEsol on the mesh": 1.46}, "principal_values_in_HSE06_MHz": [34.7, 31.1, 27.6]}, {"nucleus": "¹³C", "count": 2, "place_Å": "0.92 -2.43 -0.14", "from_the_nearest_atom_with_the_most_spin_Å": 2.84, "neighbours": "3 Si at 1.85 to 1.86 Å and 1 Al at 1.94 Å", "spin_on_each_atom": {"HSE06": 0.012, "DD-PBE0": 0.012, "r²SCAN": 0.012, "PBEsol": 0.013, "PBEsol on the mesh": 0.013}, "spin_in_its_sphere_in_HSE06": {"s": 0.002, "p": 0.005}, "isotropic_a_MHz": {"HSE06": 12.1, "DD-PBE0": 12.2, "r²SCAN": 13.1, "PBEsol": 12.9, "PBEsol on the mesh": 11.2}, "core's_part_of_a_in_HSE06_MHz": -0.67, "axial_b_MHz": {"HSE06": 1.32, "DD-PBE0": 1.34, "r²SCAN": 1.4, "PBEsol": 1.37, "PBEsol on the mesh": 1.42}, "principal_values_in_HSE06_MHz": [14.7, 10.8, 10.7], "axis_of_b_in_HSE06": "-0.44 0.83 -0.34"}, {"nucleus": "²⁹Si", "count": 2, "caution": "Some of these results are doubtful; see the notes after them.", "place_Å": "4.03 -0.52 0.51", "from_the_nearest_atom_with_the_most_spin_Å": 4.54, "neighbours": "4 C at 1.85 to 1.90 Å", "spin_on_each_atom": {"HSE06": 0.005, "DD-PBE0": 0.005, "r²SCAN": 0.006, "PBEsol": 0.006, "PBEsol on the mesh": 0.005}, "spin_in_its_sphere_in_HSE06": {"s": 0.002, "p": 0.003}, "isotropic_a_MHz": {"HSE06": -12.3, "DD-PBE0": -13.1, "r²SCAN": -14.2, "PBEsol": -15.6, "PBEsol on the mesh": -9.59}, "axial_b_MHz": {"HSE06": -0.89, "DD-PBE0": -0.92, "r²SCAN": -0.97, "PBEsol": -0.98, "PBEsol on the mesh": -0.85}, "principal_values_in_HSE06_MHz": [-14.1, -11.5, -11.4], "axis_of_b_in_HSE06": "0.71 -0.56 0.42", "notes_on_the_results": {"caution": ["Between the one k-point and the mesh, PBEsol differs by over a third in this shell's largest hyperfine coupling, so every method is rough there."]}}, {"nucleus": "¹³C", "count": 2, "place_Å": "-2.16 -0.56 2.43", "from_the_nearest_atom_with_the_most_spin_Å": 3.02, "neighbours": "4 Si at 1.86 to 1.90 Å", "spin_on_each_atom": {"HSE06": 0.017, "DD-PBE0": 0.017, "r²SCAN": 0.018, "PBEsol": 0.018, "PBEsol on the mesh": 0.019}, "spin_in_its_sphere_in_HSE06": {"s": 0.002, "p": 0.009}, "isotropic_a_MHz": {"PBEsol": 8.53, "PBEsol on the mesh": 11.7}, "core's_part_of_a_in_HSE06_MHz": -1.59, "axial_b_MHz": {"HSE06": 1.9, "DD-PBE0": 1.91, "r²SCAN": 2.02, "PBEsol": 1.9, "PBEsol on the mesh": 1.91}, "principal_values_in_HSE06_MHz": [13.6, 7.96, 7.89], "axis_of_b_in_HSE06": "-0.42 -0.22 0.88"}], "agreement_between_methods": {"about": "Each is against HSE06. The overlap is 1 − Σ|s − s′|/Σ(|s| + |s′|) over all atoms, and is 1 where their spins are the same. The counts and the mean are over the shells above that have a principal value of 5 MHz or more in HSE06, and the mean is of the changes' sizes, in the principal value whose axis lies nearest to that of HSE06's largest.", "DD-PBE0": {"overlap_of_the_atoms'_spins": 0.98, "shells_with_the_same_sign_of_a": "8 of 8", "same_strongest_shell": true, "mean_change_in_the_largest_principal_value_percent": 5}, "r²SCAN": {"overlap_of_the_atoms'_spins": 0.98, "shells_with_the_same_sign_of_a": "8 of 8", "same_strongest_shell": true, "mean_change_in_the_largest_principal_value_percent": 9}, "PBEsol": {"overlap_of_the_atoms'_spins": 0.93, "shells_with_the_same_sign_of_a": "8 of 8", "same_strongest_shell": true, "mean_change_in_the_largest_principal_value_percent": 18}}, "host_crystal": {"space_group": "P6_3mc", "primitive_cell_Å": ["3.0779 0.0000 0.0000", "-1.5390 2.6655 0.0000", "0.0000 0.0000 10.0772"], "supercell_matrix": [[0, 4, 0], [2, -1, -1], [-5, -2, 0]], "nearest_image_Å": 12.3}, "run_times": ["a rough start in PBEsol or PBEsol+U, an HSE06 relaxation, and the couplings in HSE06 and then in the three other methods, and in PBEsol on a mesh, in VASP (161 atoms): 3,111 s on 16 vCPUs (AMD EPYC)."]}